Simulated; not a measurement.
{"formula": "Mg2MnPd4Sb", "space_group": "R-3m", "property": "relaxed structure and formation energy", "method": {"name": "r²SCAN", "program": "dft", "known_error": "On magnetic metals in our tests, it missed measured formation enthalpies by 0.08 eV per atom and volumes by 2% on average. Its competing phases and elements may have used any of our builds. Put on one zero, their energies agreed within 0.13 meV per atom in nine of ten, but about one magnetic run in fifty ended in another state."}, "notes": ["A learned potential took the relaxation's first steps, and DFT finished it. No distortion of lower symmetry was looked for, except any that an order of spins or orbitals brings, so the crystal may be unstable against one.", "The values with spin–orbit coupling rest on a further run, with no atom moved and the spins started along c. All the others leave it out.", "The hull is built from a list of measured and predicted phases of these elements, in the same method. Most of those were relaxed by a learned potential and then loosely by DFT, which in a few left the potential's cell as it was.", "In our tests the cohesive energies of 22 transition metals missed by 0.4 eV per atom on average, and a compound carries its elements' errors in proportion.", "The states at the Fermi level are averaged over about 0.1 eV.", "A label such as Pd1 counts that element's sites, in the structure's order.", "Our list of phases has no other structure of this formula, so none was compared.", "r²SCAN can give a metal moments that are too large, or that the real one lacks, and can choose the wrong order."], "values": {"formation_energy_eV_per_atom": -0.601, "energy_above_hull_meV_per_atom": 35, "cohesive_energy_eV_per_atom": 3.8, "band_gap_eV": 0.0, "states_at_fermi_level_per_eV_per_atom": 0.29, "unenhanced_sommerfeld_coefficient_mJ_per_K2_per_mol_of_atoms": 0.67, "density_g_per_cm3": 8.34, "volume_Å3_per_atom": 16.21, "magnetic_order": "antiferromagnetic", "kind_of_order_is_decided_in_this_method": true, "net_moment_μB_per_formula_unit": 0.0, "formation_energy_with_spin_orbit_eV_per_atom": -0.595, "band_gap_with_spin_orbit_eV": 0.0, "states_at_fermi_level_with_spin_orbit_per_eV_per_atom": 0.29, "dimensions_of_bonding": 3, "is_polar": false, "nearest_neighbours_Å": {"Mg–Pd": 2.67, "Mn–Pd": 2.72, "Pd–Sb": 2.77}, "neighbours": {"Mg": "8 Pd at 2.67 to 2.90 Å, 3 Mn at 3.15 Å and 3 Sb at 3.23 Å", "Mn": "8 Pd (2 at 2.72 and 6 at 2.75 Å) and 6 Mg at 3.15 Å", "Pd1": "1 Mn at 2.72 Å, 4 Mg (3 at 2.76 and 1 at 2.90 Å), 3 Sb at 2.77 Å and 6 Pd (3 at 3.18 and 3 at 3.25 Å)", "Pd2": "4 Mg (1 at 2.67 and 3 at 2.74 Å), 3 Mn at 2.75 Å, 1 Sb at 2.81 Å and 6 Pd (3 at 3.15 and 3 at 3.18 Å)", "Sb": "8 Pd (6 at 2.77 and 2 at 2.81 Å) and 6 Mg at 3.23 Å"}, "lowest_mixture_of_other_formulas": [{"formula": "Mg2Pd5Sb", "space_group": "Pbam", "share_of_atoms": 0.333, "formation_energy_eV_per_atom": -0.639, "structure_is_from": "Alexandria"}, {"formula": "MnPd", "space_group": "P4/mmm", "share_of_atoms": 0.25, "formation_energy_eV_per_atom": -0.544, "structure_is_from": "the Materials Project"}, {"formula": "MgPdSb", "space_group": "F-43m", "share_of_atoms": 0.25, "formation_energy_eV_per_atom": -0.668, "structure_is_from": "the Materials Project"}, {"formula": "MgPd", "space_group": "Pm-3m", "share_of_atoms": 0.167, "formation_energy_eV_per_atom": -0.717, "structure_is_from": "the Materials Project"}], "energy_above_that_mixture_meV_per_atom": 35}, "structure": {"cell": {"a": 4.497, "c": 22.213}, "sites": [["Mg", "6c", 0, 0, 0.2531], ["Mn", "3a", 0, 0, 0], ["Pd", "6c", 0, 0, 0.1226], ["Pd", "6c", 0, 0, 0.3735], ["Sb", "3b", 0, 0, 0.5]], "relaxed_in": "r²SCAN", "before_relaxation": {"source": "a calculated one from the Alexandria database", "space_group": "R-3m", "cell": {"a": 4.533, "c": 22.32}, "sites": [["Mg", "6c", 0, 0, 0.2534], ["Mn", "3a", 0, 0, 0], ["Pd", "6c", 0, 0, 0.1229], ["Pd", "6c", 0, 0, 0.3733], ["Sb", "3b", 0, 0, 0.5]]}}, "notes_on_the_results": {"notes": ["The formation energy is relative to hcp Mg, antiferromagnetic δ-Mn (lower in r²SCAN than its usual form), fcc Pd (ferromagnetic in r²SCAN, unlike the real metal; the moments lower that metal by about 10 meV per Pd atom) and rhombohedral Sb."]}, "run_times": {"relaxation_and_ground_state": ["The learned potential PET-OMat, first guess at the structure, which DFT may not use (8 atoms): 11 s on 4 vCPUs (Intel Xeon).", "r²SCAN single point, 2 runs (8 atoms, spin-polarised): 8 s (64 k-points) and 17 s (392 k-points, light settings) on 4 vCPUs (AMD EPYC).", "r²SCAN single point, 5 runs (spin-polarised): from 10 s to 22 s (both of those: 16 atoms, 196 k-points, light settings) on 16 vCPUs (AMD EPYC), summing to 83 s.", "r²SCAN relaxation, 2 runs (spin-polarised): 10 s (8 atoms, 256 k-points, 5 steps) and 27 s (16 atoms, 432 k-points, 4 steps) on 16 vCPUs (AMD EPYC).", "r²SCAN single point with band energies (16 atoms, 432 k-points, bands at 104 k-points, spin-polarised): 37 s on 16 vCPUs (AMD EPYC).", "r²SCAN single point with density of states (16 atoms, 100 k-points, 800-point k-mesh for the density of states, spin-polarised): 22 s on 16 vCPUs (AMD EPYC).", "r²SCAN+SOC single point with density of states (16 atoms, 100 k-points, 800-point k-mesh for the density of states): 53 s on 16 vCPUs (AMD EPYC).", "Together these used 64 vCPU-minutes."]}}